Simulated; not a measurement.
{"formula": "Ag2CoScF7", "space_group": "Imma", "property": "electronic permittivity and Born charges", "method": {"name": "HSE06 perturbation theory, with the ions held, on the structure from r²SCAN+U (U = 2.3 eV on Co), in its magnetic order", "program": "dft", "known_error": "In our tests of HSE06 on 15 magnetic insulators, beside four in which it gave no value or didn't finish, the electronic permittivity was typically 6% from the measured one, and no crystal's mean error was much over 10%, except in two compounds of Eu, whose values were 20 and 51% too high."}, "notes": ["The indices and the reflectance, at normal incidence, hold well below the gap and above the vibrations, and the polarisability is by Clausius and Mossotti's relation. A single permittivity is a mean over directions, and the single index and the reflectance follow from the mean electronic permittivity. The principal indices are listed lowest first, and the birefringence is their spread.", "Tensors have x along a and y in the plane of a and b, and a Born tensor is that of the atom at its site's listed position, with a row for each direction of the field. An element's sites are numbered in the structure's order.", "The structure's stability wasn't tested in HSE06.", "The remaining notes are on the crystal's structure and ground state.", "In our tests on five chlorides and bromides, the gap in r²SCAN with a U was up to 1.5 eV too narrow. We have tested no fluoride, whose gap may be several eV too narrow.", "r²SCAN+U can choose the wrong magnetic order, or give one to a crystal that really has none."], "structure": {"cell": {"a": 7.486, "b": 10.544, "c": 7.804}, "sites": [["Ag", "4a", 0, 0, 0], ["Ag", "4c", 0.25, 0.25, 0.25], ["Co", "4d", 0.25, 0.25, 0.75], ["Sc", "4b", 0, 0, 0.5], ["F", "4e", 0, 0.25, 0.8369], ["F", "8h", 0, 0.0941, 0.271], ["F", "16j", 0.1982, 0.1186, 0.5646]], "relaxed_in": "r²SCAN+U (U = 2.3 eV on Co)", "starting_structure": "a calculated one from the Materials Cloud three-dimensional crystals database, as copied in the data set Massive Atomic Diversity"}, "values": {"electronic_permittivity": 2.46, "refractive_index": 1.57, "principal_refractive_indices": [1.561, 1.566, 1.581], "birefringence": 0.021, "reflectance_below_the_gap": 0.049, "electronic_polarisability_Å3_per_formula_unit": 12.0, "electronic_permittivity_tensor": [[2.5, 0, 0], [0, 2.45, 0], [0, 0, 2.44]], "born_charges_e": [{"site": "Ag1", "mean": 1.37, "tensor": [[1.42, 0, 0], [0, 1.26, 0.12], [0, 0.13, 1.42]]}, {"site": "Ag2", "mean": 1.37, "tensor": [[1.46, 0, -0.14], [0, 1.44, 0], [-0.15, 0, 1.21]]}, {"site": "Co", "mean": 2.3, "tensor": [[2.33, 0, -0.01], [0, 2.22, 0], [-0.06, 0, 2.35]]}, {"site": "Sc", "mean": 3.66, "tensor": [[3.84, 0, 0], [0, 3.69, -0.25], [0, -0.22, 3.47]]}, {"site": "F1", "mean": -1.18, "tensor": [[-1.68, 0, 0], [0, -0.97, 0], [0, 0, -0.9]]}, {"site": "F2", "mean": -1.26, "tensor": [[-1.0, 0, 0], [0, -1.18, 0.24], [0, 0.23, -1.58]]}, {"site": "F3", "mean": -1.25, "tensor": [[-1.34, -0.38, -0.18], [-0.38, -1.32, -0.32], [-0.16, -0.3, -1.1]]}]}, "ground_state": {"method": "r²SCAN+U", "program": "dft", "energy_above_hull_meV_per_atom": 19, "magnetic_order": "antiferromagnetic"}, "run_times": {"this_property": ["HSE06 single point (22 atoms, 16 k-points, spin-polarised): 3.0 min on 16 vCPUs (AMD EPYC).", "HSE06 DFPT permittivity and Born charges with their ground state (22 atoms, 16 k-points, spin-polarised): 15 min on 32 vCPUs (Intel Xeon).", "Together these used 8.6 vCPU-hours."]}}